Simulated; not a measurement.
{"formula": "Tl3Fe2I8", "space_group": "P1", "property": "altermagnetism and spin splitting", "method": {"name": "r²SCAN+U+rVV10 (U = 2.5 eV on Fe)", "program": "dft", "known_error": "Its classing of a given order agreed with a second analysis for all 137 antiferromagnets in our tests, so it is as sure as the calculated order and structure."}, "notes": ["These values belong to the calculated collinear order, which may well not be the real one, and another order would have others.", "The values leave out spin–orbit coupling.", "The remaining notes are on the crystal's structure and ground state.", "In our tests on five chlorides and bromides, the gap in r²SCAN with a U was up to 1.5 eV too narrow.", "r²SCAN+U+rVV10 can choose the wrong magnetic order, or give one to a crystal that really has none.", "With a U, an order of the d orbitals can distort a crystal far more than it really does."], "structure": {"cell": {"a": 8.339, "b": 8.35, "c": 8.698, "alpha": 76.58, "beta": 70.47, "gamma": 66.39}, "sites": [["Tl", "1a", 0, 0, 0], ["Tl", "1a", 0.1223, 0.5744, 0.5294], ["Tl", "1a", 0.6112, 0.4122, 0.4404], ["Fe", "1a", 0.1972, 0.3099, 0.1568], ["Fe", "1a", 0.5785, 0.701, 0.8189], ["I", "1a", 0.0131, 0.0993, 0.3473], ["I", "1a", 0.2819, 0.2798, 0.8399], ["I", "1a", 0.3556, 0.8181, 0.6409], ["I", "1a", 0.4101, 0.7181, 0.1205], ["I", "1a", 0.5065, 0.1744, 0.2414], ["I", "1a", 0.7838, 0.8821, 0.7513], ["I", "1a", 0.7893, 0.3868, 0.7543], ["I", "1a", 0.9235, 0.6193, 0.2249]], "relaxed_in": "r²SCAN+U+rVV10 (U = 2.5 eV on Fe)", "starting_structure": "a calculated one from the Alexandria database"}, "values": {"is_altermagnet": false, "largest_spin_moment_within_a_sphere_μB": 3.8}, "ground_state": {"method": "r²SCAN+U+rVV10", "program": "dft", "energy_above_hull_meV_per_atom": 66, "magnetic_order": "antiferromagnetic"}, "notes_on_the_results": {"notes": ["In the calculated order, spins are opposed in all of the Fe1–Fe2 pairs at 5.20 Å and in none at 5.69 Å. An element's sites are numbered as they come in the structure. The real crystal's pattern can be another.", "It isn't an altermagnet, since a translation takes one spin's atoms to the other's, which makes the two spins' bands the same at every k-point. None of the orders that were searched is one.", "The remaining notes are on the crystal's structure and ground state.", "The crystal's relaxation began in space group C2/m with 13 atoms in the primitive cell, and didn't keep that symmetry."]}}